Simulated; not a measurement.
{"formula": "NiAl2O4", "space_group": "Imma", "property": "a calculation that gave no result", "of": {"calculation": "a search for hops corrected in HSE06", "settings": {"ion": "O", "by": "vacancy", "directions": 1}}, "method": {"name": "a search for hops corrected in HSE06, for the crystal as relaxed in r²SCAN+U (U = 2.4 eV on Ni)", "program": "dft"}, "notes": ["The remaining notes are on the crystal's structure and ground state.", "In our tests on oxides of divalent Mn or Ni, the gap in r²SCAN with a U was mostly too narrow, by up to 1.8 eV.", "r²SCAN+U can choose the wrong magnetic order, or give one to a crystal that really has none."], "caution": "The crystal's structure or ground state is in some doubt; see the notes after the results.", "structure": {"cell": {"a": 5.693, "b": 5.859, "c": 7.938}, "sites": [["Ni", "4e", 0, 0.25, 0.634], ["Al", "4a", 0, 0, 0], ["Al", "4c", 0.25, 0.25, 0.25], ["O", "8h", 0, 0.0357, 0.2382], ["O", "8i", 0.2213, 0.25, 0.0096]], "relaxed_in": "r²SCAN+U (U = 2.4 eV on Ni)", "starting_structure": "a calculated one from the Materials Project"}, "ground_state": {"method": "r²SCAN+U", "program": "dft", "energy_above_hull_meV_per_atom": 61, "magnetic_order": "antiferromagnetic"}, "notes_on_the_results": {"notes": ["No barrier is given for O by vacancies, since a calculation for HSE06's correction of the saddle couldn't be completed. The search ran in the learned potential PET-OMat, in a supercell of 56 atoms that repeats every 8.2 Å, with the crystal's lattice held. The vacancy is made by removing O²⁻, against a uniform background charge. The lattice is r²SCAN+U's, and HSE06's own could give another barrier. r²SCAN+U by the DFT code ran first, and put the saddle that seems to limit the path at 0.73 eV, with no correction for the cell's size. That isn't HSE06's value. As the potential relaxes it in this supercell, without DFT, the vacancy is lowest at O2. It is 0.13 eV higher at O1. In HSE06, O2 is the lowest, and O1 is 0.27 eV higher. Energies are counted from the vacancy's lowest form, and the potential's values, in the same supercell, are in brackets. Those values and all of the potential's other figures below come from structures that the potential relaxed and DFT didn't. The vacancy's hop calculated in HSE06 is one from O2 to O2, of 2.93 Å along b, with its saddle at 0.81 eV (1.73). The potential's own energies, on structures that it relaxed and DFT didn't, give 1.73 eV in this supercell. Taken as they stand, DFT's give a path along b at 0.81 eV. That figure comes from a run that broke down, so it is no result. The potential's own figures are also in doubt, since the top of a hop that may decide the barrier changes from 1.96 to 0.95 eV between supercells of 56 and 280 atoms. So large a fall of the potential's barrier probably isn't an effect of the cell's size. In 16 of 18 such falls that we tested, the saddle had slid off as it was relaxed again in the larger cell. Within one search, any second potential only recalculates the energies, with no atom moved, and its figures aren't given here.", "The remaining notes are on the crystal's structure and ground state.", "The crystal's relaxation began in space group Fd-3m with 14 atoms in the primitive cell, and didn't keep that symmetry.", "The crystal lies 61 meV per atom above another structure of this formula, one from OQMD in space group P4_122."]}, "run_times": {"this_calculation": ["HSE06 single point, 6 runs (spin-polarised): from 1.7 min (28 atoms, 18 k-points) to 17 min (55 atoms, 1 k-point, charged cell) on 16 vCPUs (AMD EPYC), summing to 48 min.", "r²SCAN+U single point, 27 runs (spin-polarised): from 12 s (28 atoms, 18 k-points) to 49 s (55 atoms, 1 k-point, charged cell) on 4 vCPUs (AMD EPYC), summing to 16 min.", "The learned potential PET-OMat, relaxations and nudged elastic bands for a vacancy's hops, then single points of the smaller cell in MACE-MPA-0 (55 atoms, at least 9 paths, minima and saddles relaxed again with 279 atoms): 7.9 min on 16 vCPUs (AMD EPYC).", "The learned potential PET-OMat, finite-difference Hessian to precondition DFT's steps, 5 runs (55 atoms): 30 to 35 s each on 4 vCPUs (Intel Xeon), summing to 2.7 min.", "HSE06 single point, with its SCF unconverged, 5 runs (55 atoms, 1 k-point, spin-polarised, charged cell): 1.9 to 3.3 min each on 16 vCPUs (AMD EPYC), summing to 13 min.", "Together these used 20 vCPU-hours."]}}